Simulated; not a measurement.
{"material": "amorphous SiO₂/largely crystalline HfO₂ with an oxide layer of 75% Cs and 25% Mg", "family": "dipole layers between amorphous silica and largely crystalline hafnia", "design": {"dopant": "Cs", "codopant": "Mg", "share": 25}, "added_cations_1e14_per_cm2": {"Cs": 5.44, "Mg": 1.81}, "method": "Learned potentials made this structure. NEP89 quenched the two films, and PET-MAD relaxed them, and then, with every mass set to 25 u, melted the middle of the stack at 5000 K, held it at 3200 K for 4.5 ps, cooled it to 1400 K in 9 ps and then to 100 K, and relaxed it. r²SCAN at 500 eV (PAW, Γ point, dipole correction) then relaxed it for up to 12 steps, towards 0.12 eV/Å. Atoms tagged 0 stayed where the potentials put them, and those tagged 2 moved as one body. The undoped stacks' and crystalline oxides' values were calculated beforehand in the DFT code, with the same PAW files. A threshold shift is the vacuum step of a blank, which is the same stack with a layer of HfO₂, less this stack's.", "check_against_measurements": "This method missed its check: for six elements, differences between mean shifts were 0.32 V off, where 0.25 was allowed and predicting no change gives 0.44. That supports a large change's direction, and not its size. The other quantities are unchecked. No measured shift was compared for Cs.", "limits": "There is no silicon channel, gate metal or fixed charge, and the layer was put at the interface by hand. The potentials have no explicit long-range electrostatics. PET-MAD's energies favour large dipoles more than r²SCAN's do, so it probably exaggerates differences between layers. The slab's free faces can set its gap. The melt's height is fixed by an assumed volume for each oxide, which the added thickness mostly repeats.", "note": "This is one small glass. Its step scatters from glass to glass by 0.6 to 1.2 V, depending on the layer, so only the mean of many is a prediction. A state's shares are as the DFT code divides it among the atoms, and another division would give other shares.", "zero_of_the_shifts": "The blank only adds HfO₂ to HfO₂, which should shift nothing, yet its vacuum step lies 0.26 ± 0.05 V from that of the stack with no layer, for an unknown cause. So the zero of these shifts is unsure by about that much, and those from the blank were mostly more negative than the measured ones.", "threshold_shift_of_all_cells_V": {"mean": -1.752, "standard_error": 0.116, "cells": 122, "mean_from_the_stack_with_no_layer": -1.481}, "r2SCAN": {"vacuum_step_hafnia_less_silica_eV": 0.482, "slab_gap_eV": 3.086, "highest_filled_state_shares": {"Si": 0.0, "O": 0.96, "Hf": 0.04, "Cs": 0.0, "Mg": 0.0}, "lowest_empty_state_shares": {"Si": 0.23, "O": 0.61, "Hf": 0.0, "Cs": 0.13, "Mg": 0.03}, "threshold_shift_V": -2.565, "largest_force_left_eV_per_angstrom": 0.059, "dopants": {"Cs": {"effective_coordination_number": 6.32, "oxygen_bond_angstrom": 3.178, "share_of_its_oxygens_on_Si": 0.65, "share_of_its_oxygens_on_Hf": 0.42}, "Mg": {"effective_coordination_number": 3.48, "oxygen_bond_angstrom": 1.949, "share_of_its_oxygens_on_Si": 0.71, "share_of_its_oxygens_on_Hf": 0.29}}, "Si_O_Si_bridges": 44, "oxygens_on_one_Si": 8, "O_O_bonds": 0}, "structure_from_the_learned_potentials": {"cell_angstrom": [10.5, 10.5, 30.0], "elements": "Si Si Si O O Si O Si O O O O O Si O Si O Si O O O Si O O Si O O O O O Si Si Si O Si Si O Si O O O O Si O Si O O O O O Si Si O O O Si Si O O O Si O O Si O O O O O O O O Hf O O O Hf O O O O O O O O O O O Hf Hf O O O O Hf O Hf Hf Hf Hf Hf O O O O Hf O Hf O Hf Hf O O O O Hf O O Hf O Hf Hf Hf O O Hf Hf O Hf Hf O O O O Hf O O O O O O O O O Cs Mg Cs Cs Cs O O O O Mg Cs Cs O", "tags": "1000001001111010101000100000111111001100000110100011111111101111011010001222122122122221111112211121212112121222112111222112211122122121112212211111111111111", "positions_angstrom": [[4.474, 6.381, 11.943], [4.351, 6.326, 8.871], [2.448, 8.462, 8.022], [2.838, 4.144, 6.182], [7.627, 9.33, 5.324], [5.653, 1.527, 7.771], [5.25, 0.703, 9.077], [7.677, 0.293, 6.018], [6.146, 0.677, 6.452], [3.751, 3.874, 15.441], [0.259, 9.133, 13.886], [3.951, 6.411, 10.416], [4.281, 7.855, 12.589], [7.079, 5.138, 6.124], [9.551, 10.417, 11.974], [1.261, 4.443, 6.432], [1.0, 6.141, 12.861], [0.442, 7.311, 6.373], [4.19, 9.958, 11.019], [1.574, 8.473, 6.638], [0.241, 3.421, 5.63], [9.214, 2.897, 5.947], [8.468, 6.999, 12.568], [8.537, 1.519, 5.288], [8.112, 7.9, 5.954], [5.745, 7.101, 8.712], [7.882, 7.853, 7.575], [10.353, 6.924, 7.823], [0.455, 2.921, 9.998], [0.68, 0.251, 9.865], [0.078, 7.405, 9.351], [9.733, 10.226, 10.401], [7.278, 7.079, 11.538], [0.047, 5.89, 10.049], [7.291, 6.694, 8.564], [4.309, 4.074, 6.86], [6.488, 8.507, 11.357], [9.851, 10.426, 13.615], [3.362, 9.729, 8.37], [4.557, 2.524, 7.173], [8.149, 4.062, 5.563], [8.451, 0.153, 7.436], [8.473, 1.536, 8.305], [9.64, 8.605, 10.022], [3.848, 0.154, 9.598], [7.405, 5.312, 7.716], [1.515, 8.155, 9.338], [3.285, 7.091, 7.936], [7.002, 2.208, 8.374], [9.685, 7.836, 5.52], [5.175, 9.167, 12.118], [3.462, 2.343, 15.592], [7.849, 6.566, 10.063], [3.577, 5.29, 12.737], [1.444, 3.653, 13.273], [1.592, 2.024, 13.375], [1.412, 1.615, 10.313], [8.764, 0.897, 9.778], [1.78, 1.519, 11.863], [4.376, 4.826, 8.295], [1.984, 4.982, 12.447], [6.067, 5.99, 11.951], [2.042, 4.592, 10.827], [0.894, 4.504, 9.67], [0.984, 4.418, 8.051], [2.891, 1.484, 9.645], [5.567, 10.053, 13.362], [9.368, 2.627, 7.545], [2.123, 1.945, 16.467], [7.318, 6.586, 5.39], [1.026, 5.926, 5.794], [5.529, 4.662, 5.935], [3.996, 9.872, 20.336], [3.801, 6.467, 22.89], [6.288, 1.22, 24.649], [3.801, 9.966, 22.891], [0.203, 3.089, 20.543], [6.33, 6.467, 22.692], [1.083, 6.463, 22.713], [6.673, 2.501, 18.56], [6.287, 4.718, 24.646], [3.489, 1.213, 24.71], [10.414, 1.188, 21.146], [8.728, 8.214, 24.712], [1.043, 4.713, 24.669], [6.288, 8.223, 24.642], [9.057, 2.96, 22.898], [2.392, 0.659, 20.386], [5.546, 1.006, 17.901], [6.826, 8.356, 17.693], [5.592, 7.057, 18.625], [5.232, 4.41, 20.839], [9.097, 3.146, 19.511], [6.33, 9.974, 22.688], [2.34, 6.464, 24.292], [7.637, 5.287, 20.116], [1.596, 6.572, 20.67], [3.629, 3.083, 20.462], [10.175, 1.211, 23.192], [0.608, 9.889, 20.322], [7.581, 9.965, 24.277], [0.903, 10.318, 18.383], [1.084, 9.965, 22.712], [2.967, 1.643, 14.117], [4.897, 8.171, 21.122], [2.339, 2.962, 24.292], [6.822, 10.333, 16.894], [10.172, 4.711, 23.195], [0.511, 6.412, 19.068], [7.581, 6.464, 24.279], [2.34, 9.964, 24.293], [9.057, 9.962, 22.896], [6.09, 9.967, 19.386], [1.627, 2.897, 19.234], [6.332, 2.963, 22.69], [2.301, 1.178, 18.306], [9.149, 9.844, 19.694], [10.361, 7.988, 21.081], [7.58, 2.961, 24.278], [3.488, 8.214, 24.709], [4.919, 4.716, 23.173], [7.254, 3.141, 20.309], [6.003, 6.508, 20.47], [1.085, 2.958, 22.71], [3.803, 2.965, 22.894], [9.112, 6.708, 19.823], [7.563, 9.98, 20.768], [3.844, 10.297, 18.317], [4.918, 8.218, 23.171], [4.92, 1.216, 23.172], [6.446, 7.983, 15.858], [1.044, 8.215, 24.67], [8.727, 4.711, 24.71], [2.643, 4.861, 20.678], [10.173, 8.214, 23.194], [10.313, 4.993, 21.136], [2.356, 8.487, 20.367], [7.562, 7.833, 20.664], [1.044, 1.216, 24.669], [8.73, 1.21, 24.711], [4.736, 1.441, 16.081], [9.058, 6.463, 22.9], [3.487, 4.715, 24.707], [8.462, 7.309, 18.059], [1.295, 4.933, 16.705], [10.234, 7.529, 13.032], [5.117, 2.367, 12.23], [8.943, 3.911, 12.51], [3.116, 9.143, 15.295], [7.636, 1.392, 21.073], [0.22, 1.354, 13.92], [4.72, 1.273, 21.085], [4.065, 2.451, 18.672], [6.806, 9.736, 14.934], [6.149, 4.896, 16.579], [9.294, 1.344, 17.092], [8.487, 0.054, 14.4]]}, "structure_after_r2SCAN": {"cell_angstrom": [10.5, 10.5, 30.0], "elements": "Si Si Si O O Si O Si O O O O O Si O Si O Si O O O Si O O Si O O O O O Si Si Si O Si Si O Si O O O O Si O Si O O O O O Si Si O O O Si Si O O O Si O O Si O O O O O O O O Hf O O O Hf O O O O O O O O O O O Hf Hf O O O O Hf O Hf Hf Hf Hf Hf O O O O Hf O Hf O Hf Hf O O O O Hf O O Hf O Hf Hf Hf O O Hf Hf O Hf Hf O O O O Hf O O O O O O O O O Cs Mg Cs Cs Cs O O O O Mg Cs Cs O", "tags": "1000001001111010101000100000111111001100000110100011111111101111011010001222122122122221111112211121212112121222112111222112211122122121112212211111111111111", "positions_angstrom": [[4.452, 6.381, 11.955], [4.351, 6.326, 8.871], [2.448, 8.462, 8.022], [2.838, 4.144, 6.182], [7.627, 9.33, 5.324], [5.653, 1.527, 7.771], [5.242, 0.692, 9.058], [7.677, 0.293, 6.018], [6.146, 0.677, 6.452], [3.627, 4.064, 15.296], [0.086, 9.221, 14.003], [3.964, 6.41, 10.412], [4.236, 7.85, 12.592], [7.079, 5.138, 6.124], [9.499, 10.353, 11.963], [1.261, 4.443, 6.432], [1.012, 6.261, 12.786], [0.442, 7.311, 6.373], [4.169, 9.948, 11.014], [1.574, 8.473, 6.638], [0.241, 3.421, 5.63], [9.214, 2.897, 5.947], [8.46, 7.017, 12.568], [8.537, 1.519, 5.288], [8.112, 7.9, 5.954], [5.745, 7.101, 8.712], [7.882, 7.853, 7.575], [10.353, 6.924, 7.823], [0.451, 2.921, 9.992], [0.665, 0.245, 9.875], [0.075, 7.397, 9.355], [9.717, 10.217, 10.397], [7.25, 7.104, 11.561], [-0.003, 5.872, 10.024], [7.291, 6.694, 8.564], [4.309, 4.074, 6.86], [6.457, 8.529, 11.407], [9.691, 10.495, 13.623], [3.362, 9.729, 8.37], [4.557, 2.524, 7.173], [8.149, 4.062, 5.563], [8.451, 0.153, 7.436], [8.473, 1.536, 8.305], [9.626, 8.609, 9.973], [3.843, 0.16, 9.607], [7.405, 5.312, 7.716], [1.514, 8.141, 9.336], [3.285, 7.091, 7.936], [7.002, 2.208, 8.374], [9.685, 7.836, 5.52], [5.118, 9.172, 12.15], [3.247, 2.575, 15.603], [7.818, 6.581, 10.076], [3.542, 5.282, 12.71], [1.297, 3.721, 13.172], [1.435, 2.098, 13.354], [1.401, 1.609, 10.328], [8.763, 0.908, 9.772], [1.73, 1.515, 11.882], [4.376, 4.826, 8.295], [1.94, 5.041, 12.416], [6.052, 6.003, 11.983], [2.029, 4.639, 10.794], [0.876, 4.502, 9.667], [0.984, 4.418, 8.051], [2.873, 1.479, 9.65], [5.442, 10.087, 13.388], [9.368, 2.627, 7.545], [1.899, 2.329, 16.499], [7.318, 6.586, 5.39], [1.026, 5.926, 5.794], [5.529, 4.662, 5.935], [3.754, 10.214, 20.376], [3.573, 6.824, 22.895], [6.06, 1.577, 24.654], [3.573, 10.323, 22.897], [-0.067, 3.435, 20.548], [6.102, 6.824, 22.697], [0.855, 6.82, 22.718], [6.44, 2.844, 18.53], [6.059, 5.075, 24.651], [3.261, 1.57, 24.715], [10.17, 1.536, 21.142], [8.5, 8.571, 24.717], [0.815, 5.07, 24.674], [6.06, 8.58, 24.647], [8.829, 3.317, 22.903], [2.152, 1.014, 20.403], [5.344, 1.304, 17.935], [6.628, 8.654, 17.79], [5.345, 7.352, 18.648], [5.02, 4.734, 20.83], [8.851, 3.503, 19.492], [6.102, 10.331, 22.693], [2.112, 6.821, 24.298], [7.409, 5.617, 20.163], [1.374, 6.939, 20.687], [3.394, 3.439, 20.476], [9.947, 1.568, 23.198], [0.362, 10.246, 20.328], [7.353, 10.322, 24.282], [0.668, 10.687, 18.391], [0.856, 10.322, 22.717], [2.75, 1.746, 14.195], [4.672, 8.515, 21.126], [2.111, 3.319, 24.297], [6.625, 10.63, 16.916], [9.944, 5.068, 23.2], [0.299, 6.793, 19.077], [7.353, 6.821, 24.284], [2.112, 10.321, 24.298], [8.829, 10.319, 22.901], [5.86, 10.296, 19.402], [1.39, 3.254, 19.277], [6.104, 3.32, 22.695], [2.072, 1.534, 18.346], [8.898, 10.189, 19.683], [10.125, 8.344, 21.087], [7.352, 3.318, 24.284], [3.26, 8.571, 24.714], [4.691, 5.073, 23.178], [6.995, 3.488, 20.294], [5.776, 6.84, 20.501], [0.857, 3.315, 22.715], [3.575, 3.322, 22.899], [8.902, 7.02, 19.865], [7.339, 10.339, 20.798], [3.605, 10.649, 18.354], [4.69, 8.575, 23.176], [4.692, 1.573, 23.178], [6.215, 8.225, 15.967], [0.816, 8.572, 24.675], [8.499, 5.068, 24.715], [2.47, 5.274, 20.628], [9.945, 8.571, 23.2], [10.093, 5.362, 21.123], [2.12, 8.86, 20.365], [7.326, 8.179, 20.621], [0.816, 1.572, 24.675], [8.502, 1.567, 24.716], [4.503, 1.668, 16.104], [8.83, 6.82, 22.905], [3.259, 5.072, 24.713], [8.238, 7.566, 18.076], [1.52, 5.348, 16.962], [10.208, 7.601, 13.084], [5.153, 2.425, 12.721], [8.837, 3.97, 12.341], [2.96, 9.293, 15.48], [7.412, 1.754, 21.071], [0.031, 1.455, 13.836], [4.498, 1.635, 21.083], [3.841, 2.793, 18.692], [6.646, 9.9, 15.009], [5.962, 5.243, 16.582], [9.071, 1.666, 17.084], [8.287, 0.192, 14.317]]}, "run_times": ["melt and quench of 2 cells with the learned potential PET-MAD, 64 runs (157 atoms): 2,923 to 5,324 s each on 4 vCPUs (AMD EPYC, Intel Xeon).", "r²SCAN relaxation, 126 runs (157 atoms): 111 to 1,093 s each on 16 vCPUs (AMD EPYC, Intel Xeon).", "HSE06 single point, 4 runs (157 atoms): 379 to 848 s each on 16 vCPUs (AMD EPYC, Intel Xeon)."]}